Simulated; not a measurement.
{"formula": "AmBrCl2", "space_group": "Pm", "property": "refractive index and optical absorption", "method": {"name": "r²SCAN+rVV10 by independent particles, moved to HSE06's gap, without excitons, local fields, phonons or spin–orbit coupling", "program": "dft", "known_error": "In our test on PbTe, whose gap spin–orbit coupling nearly closes, this method falsely made it a solar cell of 28% efficiency."}, "notes": ["Spin–orbit coupling, which is left out, splits a partly filled f shell, and may change the gap and this spectrum markedly.", "The onsets share the error of HSE06's gap. We have no test on such magnets, and in our tests on four magnetic dioxides of actinides HSE06 missed the measured gap by 0.3 eV on average.", "Coordinates of k are in the reciprocal axes of the conventional cell.", "The remaining notes are on the crystal's structure and ground state.", "Nearly all the compounds of Am from which the hull is built are copies of like elements' compounds, so a missing competing phase is likelier than usual.", "A partly filled 5f shell has several states in r²SCAN, and a calculation can end in one that is up to 0.1 eV per atom above the lowest, with another gap and another ranking of the magnetic orders. In our tests against measurement, r²SCAN bound trivalent americium too weakly, by about 0.8 eV for each Am atom, and tetravalent by 0.4. So it can make americium divalent where it really isn't.", "The ground state's moments on americium are the spins alone, without the orbital moments that spin–orbit coupling brings. In trivalent americium, the usual kind, the orbital moment cancels the spin, so americium may really have no moment.", "r²SCAN puts the filled 5f levels of americium too high and the empty ones too low, so the real gap may be much wider than r²SCAN's, as it was by 1.5 to 2 eV in our tests of three dioxides.", "The ground state's two gaps alone don't show whether spin–orbit coupling has inverted the bands.", "With spin–orbit coupling a gap in r²SCAN+rVV10 is usually too narrow, unless the bands are inverted, so it needn't be nearer the real one than the gap without.", "r²SCAN+rVV10 can choose the wrong magnetic order, or give one to a crystal that really has none."], "caution": "Some of these results are doubtful; see the notes after them.", "values": {"refractive_index_at_long_wavelengths": 2.09, "electronic_permittivity": 4.38, "refractive_index_at_589_nm": 2.32, "refractive_index_at_589_nm_by_polarisation": {"at 30° from a": 2.17, "at 59° from c": 2.25, "along b": 2.54}, "birefringence_at_long_wavelengths": 0.163, "birefringence_at_589_nm": 0.362, "abbe_number": null, "onset_of_direct_absorption_at_1_per_μm_eV": 2.49, "onset_above_band_gap_eV": 0.01, "onset_of_direct_absorption_at_10_per_μm_eV": 2.51, "direct_absorption_at_589_nm_per_μm": 0, "efficiency_of_an_ideal_solar_cell_0.5_μm_thick_by_direct_absorption_percent": 12.1}, "structure": {"cell": {"a": 7.398, "b": 4.277, "c": 7.526, "beta": 118.87}, "sites": [["Am", "1a", 0, 0, 0], ["Am", "1b", 0.3291, 0.5, 0.6668], ["Br", "1a", 0.0181, 0, 0.4132], ["Br", "1a", 0.5791, 0, 0.6109], ["Cl", "1a", 0.358, 0, 0.9397], ["Cl", "1b", 0.2637, 0.5, 0.2447], ["Cl", "1b", 0.7357, 0.5, 0.0118], ["Cl", "1b", 0.9773, 0.5, 0.7418]], "relaxed_in": "r²SCAN+rVV10", "starting_structure": "a guess, made by putting other elements into another crystal's structure, with its cell estimated from like compounds, by learned potentials and a fit to DFT's volumes"}, "ground_state": {"method": "r²SCAN+rVV10", "program": "dft", "energy_above_hull_meV_per_atom": 5, "magnetic_order": "ferromagnetic"}, "notes_on_the_results": {"notes": ["Spin–orbit coupling takes much of r²SCAN+rVV10's gap, so this spectrum, which lacks it, may be far from the real one.", "Every transition is moved up by 2.01 eV, which makes the least direct gap 2.49 eV, as in HSE06. That is also its band gap, to within 0.02 eV.", "The transition across r²SCAN+rVV10's least direct gap, at a point near k = (0.45, 0.24, −0.48), is weak: its Kane energy 2|p|²/m is 0.03 eV, as a mean over polarisations. No transition at that point up to 3.0 eV higher has a mean Kane energy of 1 eV. But absorption is strong just above that gap, so the transition across the least direct gap doesn't describe the edge.", "Up to 9 eV, the mean ε₂, smoothed by 0.1 eV, has peaks of 5.3 at 2.7 eV and 1.1 at 3.2 eV.", "The mean index rises by 0.8723 from 656 to 486 nm, for an Abbe number of 1.5, which doesn't count, since the crystal absorbs at or near those wavelengths.", "Sunlight (AM1.5G) offers 6.5 mA/cm² above the band gap of 2.48 eV, of which a film 500 nm thick on a mirror, with no reflection at its front, absorbs 6.1. With only the radiative loss of a perfect absorber with that gap, a film's efficiency would be 12.1%. That is as uncertain as the absorption near the edge.", "The shift exceeds the gap that it corrects, so the strength of the absorption near the edge is uncertain. Where that absorption is strong, the index is uncertain too, even at long wavelengths. In a magnet one shift for all transitions is crude, and those within an ion's own shell, which colour many such crystals, are missing. With Am, spin–orbit coupling could lower the edge by anything from almost nothing to about 1.2 eV, and no value from this spectrum is corrected for that. If p, d or f levels of Am form a band edge, spin–orbit coupling mixes them, which can brighten a weak or forbidden transition, though not one that parity forbids. r²SCAN+rVV10 misplaces the f levels of Am, so the transitions from or to them are unreliable."]}, "run_times": {"this_property": ["HSE06 single point with band energies, 2 runs (8 atoms, 45 k-points, bands at 14 k-points, spin-polarised): 5.7 to 7.1 min each on 16 vCPUs (Intel Xeon).", "PBEsol+U single point, 3 runs (8 atoms, 12 k-points, spin-polarised): 18 to 52 s each on 4 vCPUs (Intel Xeon), summing to 1.7 min.", "PBEsol+U search for the lowest filling of the orbitals (8 atoms, 12 k-points, spin-polarised, light settings): 57 s on 4 vCPUs (Intel Xeon).", "r²SCAN+rVV10 single point with independent-particle optics, 2 runs (8 atoms, 240 k-points, spin-polarised): 50 s (1 k-point for the optics, 35 empty bands) and 7.5 min (63 empty bands, k·p interpolation between the k-points) on 16 vCPUs.", "Together these used 5.8 vCPU-hours."]}}